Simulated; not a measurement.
{"formula": "La8MgCu2", "space_group": "C2/m", "property": "orbital make-up of the electronic states", "method": {"name": "r²SCAN, with Löwdin's projections of the states", "program": "our DFT code", "known_error": "In our tests on 61 crystals, our DFT code and VASP agreed within 0.05 eV on a centre and 1 point on a share nine times in ten, but another choice of orbitals often changes a share by 10 to 60% of itself, and typically moves a centre by 0.1 eV, or by 0.3 for an early metal's d and 0.7 for a metal's p."}, "notes": ["Our DFT code projects the states on free atoms' orbitals, made orthogonal by Löwdin's method, and our own script averages over energy, so counts and shares are approximate.", "A shell's centre is the mean energy of the middle 80% of its filled states, over all its element's atoms, and its marks are the means around their 10% and 90% points. Its count includes its share of the bonds, so a formally empty shell has one too.", "Energies are from the Fermi level, and states are counted down to −12 eV, or −17 for La 5d. A shell may have gaps between its marks, so its centre is a mean and needn't be a level. Weight in a distant band can pull a mark far out, and the centre too.", "Densities of states are of both spins, and are converged to about 5%, except beside narrow peaks and in dips. Those at the Fermi level are averaged over about 0.1 eV, so beside a steep edge they take in its tail.", "The rest of the states lies in shells that aren't named, such as most elements' outer s, or in no orbital, as between the atoms. Most metals' empty p shells aren't projected on, so their neighbours' counts and shares take in part of that weight.", "The d shell of La is wide enough to take in part of the neighbours' states, so its weight in the filled states and at the Fermi level can be too high.", "The f shell of La is empty in the free atom, so its count is mixed in from other states, and its weight in the filled states and at the Fermi level depends much on the projection."], "caution": "The crystal's structure or ground state is in some doubt; see the notes after the results.", "values": {"filled_shells": {"La 5d": {"electrons_per_atom": 2.4, "centre_eV": -1.1, "lower_mark_eV": -3.1, "upper_mark_eV": -0.2}, "La 4f": {"electrons_per_atom": 0.1, "centre_eV": -0.84, "lower_mark_eV": -3.0, "upper_mark_eV": -0.1}, "Cu 3d": {"electrons_per_atom": 9.6, "centre_eV": -3.19, "lower_mark_eV": -3.3, "upper_mark_eV": -3.0}}, "states_at_the_fermi_level_per_eV_per_atom": 0.97, "mean_states_per_eV_per_atom_in_ranges_from_the_fermi_level": {"−1.5 to 0 eV": 1.13, "−0.3 to 0 eV": 1.04, "0 to 0.3 eV": 0.91, "0 to 1.5 eV": 1.43}, "shares_at_the_fermi_level_percent": {"La 5d": 73, "La 4f": 8, "Cu 3d": 2, "the rest": 16}, "states_at_the_fermi_level_per_eV_per_atom_of_its_element": {"La 5d": 0.98, "La 4f": 0.11, "Cu 3d": 0.1}}, "structure": {"cell": {"a": 18.809, "b": 5.224, "c": 7.553, "beta": 111.4}, "sites": [["La", "4i", 0.0905, 0, 0.4798], ["La", "4i", 0.1796, 0, 0.9979], ["La", "4i", 0.31, 0, 0.673], ["La", "4i", 0.4673, 0, 0.2408], ["Mg", "2a", 0, 0, 0], ["Cu", "4i", 0.3221, 0, 0.2994]], "relaxed_in": "r²SCAN", "starting_structure": "a calculated one from the Alexandria database"}, "ground_state": {"method": "r²SCAN", "program": "our DFT code", "energy_above_hull_meV_per_atom": 29, "magnetic_order": "none"}, "notes_on_the_results": {"notes": ["Within 1.5 eV of the Fermi level the density of states, per eV and atom and averaged over about 0.1 eV, is highest (2.21) at the upper end of that range. Within 1.5 eV of the Fermi level it is lowest (0.88) at +0.20 eV.", "The remaining notes are on the crystal's structure and ground state.", "The crystal's relaxation moved far from the starting structure."]}, "run_times": {"this_property": ["Our DFT code, r²SCAN single point with density of states (11 atoms, 245 k-points, 1,690-point k-mesh for the density of states): 1.7 min on 16 vCPUs (AMD EPYC)."]}}